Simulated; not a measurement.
{"formula": "LaAuGe", "space_group": "P6_3mc", "property": "band gap", "method": {"name": "HSE06, without phonons or spin–orbit coupling, but for the values that name the coupling", "program": "dft", "known_error": "In our tests HSE06 closed several narrow gaps, of up to 0.3 eV, and an optical one of 0.75 eV. A zero can also be false where the real crystal has a lower symmetry."}, "structure": {"cell": {"a": 4.49, "c": 8.216}, "sites": [["La", "2a", 0, 0, 0], ["Au", "2b", "1/3", "2/3", 0.2389], ["Ge", "2b", "1/3", "2/3", 0.7719]], "relaxed_in": "r²SCAN", "starting_structure": "a measured one from the Crystallography Open Database"}, "values": {"band_gap_eV": 0.0, "band_gap_with_spin_orbit_eV": 0.0}, "ground_state": {"method": "r²SCAN", "program": "dft", "energy_above_hull_meV_per_atom": 0, "band_gap_eV": 0.0, "band_gap_with_spin_orbit_eV": 0.0, "magnetic_order": "none"}, "notes_on_the_results": {"notes": ["The valence and conduction bands overlap, by at least 0.61 eV.", "When HSE06 is made self-consistent with spin–orbit coupling, any gap is still under 0.05 eV."]}, "run_times": {"this_property": ["HSE06 single point with band energies (6 atoms, 144 k-points, bands at 5 k-points): 87 s on 16 vCPUs (AMD EPYC).", "HSE06+SOC single point with band energies (6 atoms, 144 k-points, bands at 2 k-points): 6.3 min on 16 vCPUs (Intel Xeon).", "Together these used 2.1 vCPU-hours."]}}